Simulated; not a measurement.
{"formula": "Fe4Zn", "space_group": "Fmmm", "property": "relaxed structure and formation energy", "method": {"name": "r²SCAN", "program": "dft", "known_error": "On magnetic metals in our tests, it missed measured formation enthalpies by 0.08 eV per atom and volumes by 2% on average. Its competing phases and elements may have used any of our builds. Put on one zero, their energies agreed within 0.13 meV per atom in nine of ten, but about one magnetic run in fifty ended in another state."}, "notes": ["A learned potential took the relaxation's first steps, and DFT finished it. No distortion of lower symmetry was looked for, except any that an order of spins or orbitals brings, so the crystal may be unstable against one.", "The hull is built from a list of measured and predicted phases of these elements, in the same method. Most of those were relaxed by a learned potential and then loosely by DFT, which in a few left the potential's cell as it was.", "In our tests the cohesive energies of 22 transition metals missed by 0.4 eV per atom on average, and a compound carries its elements' errors in proportion.", "The states at the Fermi level are averaged over about 0.1 eV.", "A label such as Fe1 counts that element's sites, in the structure's order.", "The formation energy is relative to ferromagnetic bcc Fe and hcp Zn.", "Our list of phases has no other structure of this formula, so none was compared.", "r²SCAN puts the magnetic metals Cr, Fe and Co too low in energy beside many of their compounds, so one that has been made can seem unstable, most of all where that element is among its competing phases. In our tests, the formation energies of CoSb, Co₂P, Zr₂Co, HfCo₂, FeGe, FeSi and Cr₃Si lay about 0.1 to 0.2 eV per atom above measured ones, but those of Pt's alloys with Cr or Fe (CrPt₃, FePt, FePt₃ and Fe₃Pt) lay about as far below.", "r²SCAN can give a metal moments that are too large, or that the real one lacks, and can choose the wrong order."], "caution": "Some of these results are doubtful; see the notes after them.", "structure": {"cell": {"a": 2.98, "b": 3.982, "c": 20.367}, "sites": [["Fe", "8i", 0, 0, 0.2007], ["Fe", "8i", 0, 0, 0.397], ["Zn", "4a", 0, 0, 0]], "relaxed_in": "r²SCAN", "before_relaxation": {"source": "a calculated one, made by putting other elements into a structure from the Materials Project or the Crystallography Open Database and relaxing it with the learned potential PET-OMat", "space_group": "Fmmm", "cell": {"a": 2.897, "b": 4.045, "c": 20.387}, "sites": [["Fe", "8i", 0, 0, 0.201], ["Fe", "8i", 0, 0, 0.3958], ["Zn", "4a", 0, 0, 0]]}}, "values": {"formation_energy_eV_per_atom": 0.0, "energy_above_hull_meV_per_atom": 9, "cohesive_energy_eV_per_atom": 4.03, "band_gap_eV": 0.0, "states_at_fermi_level_per_eV_per_atom": 0.52, "unenhanced_sommerfeld_coefficient_mJ_per_K2_per_mol_of_atoms": 1.23, "density_g_per_cm3": 7.94, "volume_Å3_per_atom": 12.08, "magnetic_order": "ferromagnetic", "kind_of_order_is_decided_in_this_method": false, "net_moment_μB_per_formula_unit": 10.55, "dimensions_of_bonding": 3, "is_polar": false, "nearest_neighbours_Å": {"Fe–Fe": 2.48, "Zn–Zn": 2.49}, "neighbours": {"Fe1": "12 Fe (8 at 2.48 to 2.50 and 4 at 2.81 to 2.83 Å)", "Fe2": "8 Fe (2 at 2.48, 4 at 2.49 and 2 at 2.81 Å) and 4 Zn (2 at 2.57 and 2 at 2.89 Å)", "Zn": "4 Zn at 2.49 Å and 8 Fe (4 at 2.57 and 4 at 2.89 Å)"}, "lowest_mixture_of_other_formulas": [{"formula": "Fe", "share_of_atoms": 0.711}, {"formula": "Fe4Zn9", "space_group": "I-43m", "share_of_atoms": 0.289, "formation_energy_eV_per_atom": -0.031, "structure_is_from": "the Materials Project"}], "energy_above_that_mixture_meV_per_atom": 9}, "notes_on_the_results": {"notes": ["The magnetic order is undecided, since the lowest states are too close to rank with confidence."]}, "run_times": {"relaxation_and_ground_state": ["r²SCAN single point, 22 runs: from 6 s (5 atoms, 160 k-points, spin-polarised) to 48 s (10 atoms, 400 k-points, spin-polarised, light settings) on 4 vCPUs, summing to 7.0 min.", "r²SCAN single point, 6 runs (10 atoms, spin-polarised, light settings): from 7 s to 12 s (both of those: 400 k-points) on 16 vCPUs (AMD EPYC), summing to 57 s.", "r²SCAN relaxation, 5 runs (spin-polarised): from 28 s (10 atoms, 320 k-points, 6 steps) to 1.8 min (5 atoms, 1,600 k-points, 6 steps) on 4 vCPUs, summing to 4.9 min.", "r²SCAN relaxation (10 atoms, 800 k-points, spin-polarised, 7 steps): 21 s on 16 vCPUs (AMD EPYC).", "r²SCAN single point, with its SCF unconverged, 2 runs (10 atoms, spin-polarised, light settings): 4.6 min (360 k-points) and 5.7 min (480 k-points) on 4 vCPUs (Intel Xeon).", "r²SCAN single point, 2 runs (10 atoms, spin-polarised, light settings): 97 s (360 k-points) and 2.3 min (480 k-points) on 16 vCPUs (AMD EPYC).", "r²SCAN single point with band energies (5 atoms, 1,600 k-points, bands at 632 k-points, spin-polarised): 3 s on one H100 GPU.", "Together these used 2.9 vCPU-hours and 3 s of an H100."]}}